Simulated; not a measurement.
{"formula": "Ca2Rh5Ga2Sn", "space_group": "P4/mbm", "property": "plasma frequency and Fermi velocity", "method": {"name": "r²SCAN", "program": "The DFT code and BoltzTraP2 26.3.1", "known_error": "In our tests on 28 metals, its plasma frequencies missed the measured ones by 13% in the median and were mostly too high, most of all in the magnets Fe and FeSn, at 1.7 and 2.6 times the measured."}, "notes": ["BoltzTraP2 interpolated the bands from 2755 irreducible k-points. The sums over the Fermi surface are at 300 K, without spin–orbit coupling. The plasma frequency is Drude's, unscreened. All electrons are taken to have one mean free path λ, which isn't calculated. Correlations that make electrons heavier are left out."], "values": {"plasma_frequency_eV": 2.7, "rms_fermi_velocity_1e5_m_per_s": 4.03, "resistivity_times_mean_free_path_1e-16_ohm_m2": 30.5, "lowest_plasma_frequency_eV": 2.41, "highest_plasma_frequency_eV": 3.21, "resistivity_times_mean_free_path_along_best_axis_1e-16_ohm_m2": 21.6, "resistivity_times_mean_free_path_along_worst_axis_1e-16_ohm_m2": 38.4}, "structure": {"cell": {"a": 10.184, "c": 3.285}, "sites": [["Ca", "4g", 0.1731, 0.6731, 0], ["Rh", "2c", 0, 0.5, 0.5], ["Rh", "8j", 0.0654, 0.2037, 0.5], ["Ga", "4g", 0.3736, 0.8736, 0], ["Sn", "2a", 0, 0, 0]], "relaxed_in": "r²SCAN", "starting_structure": "a calculated one from the Alexandria database"}, "ground_state": {"method": "r²SCAN", "program": "dft", "energy_above_hull_meV_per_atom": 0, "magnetic_order": "none"}, "notes_on_the_results": {"notes": ["The plasma frequency is 2.41 eV in the ab plane and 3.21 along c, with a root mean square of 2.70. On their own k-mesh, these sums have 0.29 states per eV and atom at the Fermi level.", "The resistivity times λ is 38.4 × 10⁻¹⁶ Ω m² in the ab plane and 21.6 along c, with a harmonic mean of 30.5."]}, "run_times": {"this_property": ["r²SCAN single point with band energies, 15 runs (20 atoms, 126 k-points): from 11 s (bands at 36 k-points) to 95 s (bands at 689 k-points) on 16 vCPUs, summing to 12 min.", "BoltzTraP2, band interpolation and Boltzmann transport, 6 runs (20 atoms): from 2 s (12 bands, 36 irreducible k-points) to 59 s (13 bands, 2,755 irreducible k-points) on 4 vCPUs (AMD EPYC), summing to 82 s.", "Together these used 3.2 vCPU-hours."]}}